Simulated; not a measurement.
{"material": "amorphous Zn₀.₈La₀.₂O₁.₁ on monolayer MoSe₂", "family": "amorphous insulators on monolayer channels", "design": {"channel": "MoSe2", "host": "Zn", "guest": "La", "share": 0.2, "nitrogen": 0}, "what": "one periodic stack of amorphous Zn₀.₈La₀.₂O₁.₁ and monolayer MoSe₂, with two interfaces", "formula": "La14Mo12Zn56H8O81Se24", "method": "A stack is periodic, with one perfect trigonal prismatic sheet of 12 formula units between the two faces of a film of the insulator. The film was melted and quenched alone by the learned potential PET-MAD, with every mass set to 25 u, and four hydrogens on each face, which extra anions balance (two H₂O in an oxide). Restraints kept it within 21 Å, the anions apart, and each hydrogen on an anion near its face. That potential, with D3's dispersion, laid the sheet on the film and set the stack's height. Then r²SCAN+rVV10 relaxed its atoms for up to about eight steps at Γ, and r²SCAN at one other k-point lined up the sheet and the film's middle by the potentials at their atoms. The insulator's edges are medians over 6 cells of the glass alone, which PET-MAD quenched and r²SCAN relaxed. They are from PBE0 with 1/ε∞ of exact exchange, in one snapshot of PET-MAD's zero-point and 300 K vibrations. The sheet is cut from the 2H crystal, as r²SCAN+rVV10 relaxes that. Its edges are the free sheet's in HSE06, each moved as spin–orbit coupling moves r²SCAN's. The code is our DFT code, but for the crystal, the spin–orbit shifts and the glass's ε∞, which are VASP's.", "check_against_measurements": {"summary": "This method failed its check, against 20 barriers for holes by photoemission on MoS₂ and WS₂ of one or more layers. A change of insulator was 1.31 eV off (root mean square), where 0.5 was allowed and predicting no change gives 1.28. The values were 1.0 eV off, and the worst, one each of TiO₂ and ZnO, 2.5 eV. Three changes of channel on silica were 0.95 eV off, against 0.57. Six conduction edges by internal photoemission were from 0.4 eV too low to 1.4 eV too high. These figures are from before hydrogen was tethered to the anions in the melt. The channel's gap, which the barrier for electrons subtracts, is unchecked, as are the density, the permittivity and the bonds.", "properties": {}}, "caveats": ["The barriers rest on the dipoles of the film's faces, which the potential and the assumed amount of hydrogen set, and the standard errors leave that out. The potential feels no long-range field, and nothing keeps a film unpolarised. So a stack's barriers are for the film's middle, between faces whose own can differ by 2 eV. An insulator that is grown on a sheet may meet it quite differently, and its screening of the sheet's gap isn't included.", "A stack has a gap if r²SCAN gives it over 0.3 eV at its one k-point. The others are averaged in, and the mean is unsound if they are the majority.", "By our own rule, a cell is partly crystallised if its cations' strongest Bragg peak is over half a perfect crystal's. Glassy ones have 0.15 to 0.4 of it, and some lie between.", "The hybrid's gaps of these glasses can miss those of real films by about 2 eV either way. Silica's is 9.9 eV against a measured 8.9 (Afanas'ev and Stesmans, 2000).", "The quick quench leaves defects in some films, such as molecules of water, or silicon with under four anions."], "this_stack": {"electron_barrier_ev": 2.086, "hole_barrier_ev": -0.247, "r2scan_gap_at_one_k_point_ev": 0.44}, "mean_of_all_stacks": {"electron_barrier_ev": 1.01, "hole_barrier_ev": 0.829, "percent_with_a_gap": 100.0}, "partly_crystallised": false, "strongest_bragg_peak_of_the_cations": 0.229, "closest_pair_across_without_hydrogen": {"atoms": "Se–O", "angstrom": 2.89}, "hydrogens_on_no_anion": 0, "oxygens_with_two_or_more_hydrogens": 0, "quench_ps": 16.5, "structure_from_learned_potential": {"lattice_angstrom": [[11.46, 0.0, 0.0], [-5.73, 9.924, 0.0], [0.0, 0.0, 27.163]], "sites_fractional": [["Mo", 0.1885, 0.6731, 0.0625], ["Se", 0.854, 0.3398, 0.0001], ["Se", 0.8535, 0.3398, 0.1193], ["Mo", 0.3545, 0.0066, 0.0629], ["Se", 0.0237, 0.6759, 0.0016], ["Se", 0.0213, 0.671, 0.1228], ["Mo", 0.188, 0.1737, 0.0629], ["Se", 0.8575, 0.8397, 0.0045], ["Se", 0.8544, 0.8398, 0.1246], ["Mo", 0.3536, 0.5059, 0.0632], ["Se", 0.0208, 0.1711, 0.0013], ["Se", 0.0199, 0.1741, 0.1229], ["Mo", 0.5214, 0.8402, 0.0632], ["Se", 0.1895, 0.5074, 0.0011], ["Se", 0.1855, 0.5052, 0.1234], ["Mo", 0.5207, 0.3406, 0.0625], ["Se", 0.1877, 0.0063, 0.0023], ["Se", 0.189, 0.008, 0.1244], ["Mo", 0.6869, 0.6722, 0.0639], ["Se", 0.3536, 0.3398, 0.0018], ["Se", 0.3541, 0.3397, 0.1238], ["Mo", 0.8534, 0.0065, 0.0633], ["Se", 0.5207, 0.6726, 0.0028], ["Se", 0.5203, 0.6731, 0.1245], ["Mo", 0.6861, 0.1707, 0.061], ["Se", 0.3553, 0.8405, 0.0019], ["Se", 0.3542, 0.8398, 0.1241], ["Mo", 0.8545, 0.5084, 0.0611], ["Se", 0.5188, 0.1726, 0.0011], ["Se", 0.523, 0.1743, 0.1227], ["Mo", 0.0233, 0.8398, 0.064], ["Se", 0.6863, 0.5079, 0.0011], ["Se", 0.6886, 0.5057, 0.1237], ["Mo", 0.0224, 0.3401, 0.0611], ["Se", 0.6872, 0.0038, 0.001], ["Se", 0.6874, 0.008, 0.1237], ["O", 0.3048, 0.8212, 0.8075], ["Zn", 0.4606, 0.7012, 0.5708], ["O", 0.3938, 0.3454, 0.474], ["O", 0.7935, 0.6461, 0.3869], ["O", 0.9969, 0.5741, 0.4759], ["O", 0.259, 0.1329, 0.6968], ["Zn", 0.7067, 0.9625, 0.4715], ["Zn", 0.2193, 0.1985, 0.4898], ["O", 0.5072, 0.9023, 0.4434], ["O", 0.5754, 0.2052, 0.6571], ["O", 0.3505, 0.1018, 0.8137], ["Zn", 0.0066, 0.2054, 0.553], ["O", 0.8201, 0.8001, 0.6211], ["Zn", 0.5051, 0.4417, 0.5327], ["O", 0.5639, 0.0537, 0.2543], ["La", 0.1049, 0.6152, 0.8249], ["Zn", 0.0551, 0.3436, 0.2865], ["La", 0.857, 0.8883, 0.5446], ["O", 0.334, 0.1752, 0.2857], ["O", 0.9808, 0.0071, 0.3615], ["O", 0.699, 0.2917, 0.8133], ["La", 0.9436, 0.3238, 0.454], ["Zn", 0.1185, 0.6691, 0.2516], ["Zn", 0.6427, 0.3653, 0.6183], ["O", 0.1633, 0.4976, 0.4105], ["Zn", 0.5502, 0.8013, 0.6777], ["O", 0.182, 0.2405, 0.7895], ["O", 0.419, 0.0207, 0.7214], ["O", 0.8468, 0.225, 0.6234], ["Zn", 0.7499, 0.2909, 0.341], ["La", 0.252, 0.7192, 0.4371], ["O", 0.953, 0.7418, 0.5449], ["Zn", 0.4434, 0.5398, 0.8561], ["Zn", 0.4285, 0.1741, 0.3506], ["O", 0.213, 0.2909, 0.5503], ["Zn", 0.145, 0.0311, 0.3231], ["O", 0.7625, 0.1592, 0.744], ["Zn", 0.673, 0.8887, 0.8596], ["O", 0.7254, 0.5254, 0.6586], ["O", 0.7878, 0.7506, 0.2921], ["Zn", 0.152, 0.3802, 0.8073], ["O", 0.8796, 0.2212, 0.3153], ["O", 0.5035, 0.6863, 0.2721], ["O", 0.7372, 0.5939, 0.7829], ["Zn", 0.7049, 0.1498, 0.6754], ["Zn", 0.8645, 0.8191, 0.3593], ["O", 0.9759, 0.3566, 0.8257], ["O", 0.8032, 0.8659, 0.4514], ["Zn", 0.9197, 0.5992, 0.4134], ["Zn", 0.9063, 0.6427, 0.7462], ["Zn", 0.6429, 0.759, 0.7685], ["Zn", 0.0604, 0.5214, 0.3564], ["O", 0.0359, 0.3834, 0.5341], ["O", 0.0307, 0.7642, 0.8051], ["Zn", 0.3141, 0.326, 0.2691], ["O", 0.9469, 0.0568, 0.7076], ["O", 0.1942, 0.7757, 0.6841], ["Zn", 0.457, 0.2052, 0.7076], ["O", 0.8031, 0.9019, 0.8037], ["Zn", 0.36, 0.2796, 0.8026], ["Zn", 0.9926, 0.025, 0.4363], ["Zn", 0.5892, 0.231, 0.5346], ["O", 0.0903, 0.0109, 0.4959], ["Zn", 0.5323, 0.9649, 0.3182], ["O", 0.544, 0.8555, 0.7462], ["O", 0.625, 0.2437, 0.4649], ["O", 0.4856, 0.4055, 0.852], ["Zn", 0.5403, 0.7977, 0.3893], ["Zn", 0.1434, 0.8975, 0.5308], ["O", 0.8018, 0.0005, 0.2353], ["O", 0.3801, 0.783, 0.3482], ["O", 0.3878, 0.7135, 0.6361], ["O", 0.2561, 0.4967, 0.8688], ["Zn", 0.2425, 0.8444, 0.337], ["Zn", 0.4564, 0.9044, 0.5154], ["La", 0.1791, 0.5579, 0.6813], ["O", 0.9729, 0.5212, 0.7404], ["O", 0.5294, 0.0531, 0.5602], ["O", 0.0954, 0.7042, 0.3751], ["O", 0.5213, 0.6247, 0.3989], ["O", 0.2628, 0.0059, 0.3656], ["O", 0.9676, 0.8032, 0.7091], ["O", 0.6987, 0.394, 0.2968], ["Zn", 0.3896, 0.7223, 0.7837], ["O", 0.7647, 0.3996, 0.5599], ["O", 0.0762, 0.9661, 0.2559], ["O", 0.4879, 0.3512, 0.3768], ["O", 0.9483, 0.6336, 0.2312], ["La", 0.2478, 0.1715, 0.6127], ["O", 0.8885, 0.3285, 0.2303], ["Zn", 0.5616, 0.3606, 0.443], ["Zn", 0.9691, 0.1739, 0.651], ["O", 0.5225, 0.5749, 0.5786], ["Zn", 0.628, 0.4076, 0.8131], ["O", 0.3054, 0.6293, 0.5182], ["La", 0.5311, 0.0373, 0.7932], ["Zn", 0.9161, 0.3901, 0.5871], ["O", 0.2352, 0.55, 0.7674], ["O", 0.8816, 0.4203, 0.3854], ["Zn", 0.6319, 0.5222, 0.7184], ["Zn", 0.8406, 0.0716, 0.3591], ["O", 0.2556, 0.8252, 0.5114], ["La", 0.8524, 0.7407, 0.8474], ["O", 0.0064, 0.0747, 0.5985], ["La", 0.6137, 0.5295, 0.3223], ["O", 0.6031, 0.858, 0.5361], ["Zn", 0.8537, 0.8718, 0.6862], ["O", 0.669, 0.914, 0.3387], ["O", 0.6706, 0.5311, 0.4847], ["Zn", 0.6556, 0.6311, 0.6268], ["O", 0.6751, 0.0517, 0.8615], ["O", 0.121, 0.2529, 0.2385], ["La", 0.3039, 0.4035, 0.4042], ["Zn", 0.8331, 0.0458, 0.7609], ["O", 0.2014, 0.9487, 0.6], ["Zn", 0.6006, 0.0988, 0.424], ["O", 0.1344, 0.5393, 0.2897], ["O", 0.9227, 0.5928, 0.8826], ["Zn", 0.1273, 0.6279, 0.5376], ["Zn", 0.2389, 0.4554, 0.5354], ["Zn", 0.6873, 0.8442, 0.2741], ["Zn", 0.7586, 0.1379, 0.2536], ["O", 0.5053, 0.3558, 0.7496], ["Zn", 0.8293, 0.4557, 0.2495], ["Zn", 0.6816, 0.6687, 0.4407], ["O", 0.7331, 0.8003, 0.9047], ["O", 0.4786, 0.2902, 0.5736], ["Zn", 0.8093, 0.2267, 0.8511], ["O", 0.2556, 0.8437, 0.265], ["O", 0.4841, 0.4613, 0.2395], ["La", 0.0005, 0.7331, 0.6311], ["La", 0.1929, 0.9224, 0.7473], ["Zn", 0.6963, 0.0451, 0.5777], ["La", 0.3974, 0.9412, 0.6381], ["O", 0.8311, 0.0943, 0.5231], ["Zn", 0.3321, 0.6174, 0.308], ["O", 0.0953, 0.2243, 0.4413], ["La", 0.3709, 0.045, 0.2315], ["Zn", 0.1526, 0.2122, 0.7206], ["O", 0.5277, 0.7133, 0.8289], ["Zn", 0.9811, 0.0536, 0.238], ["Zn", 0.8518, 0.3475, 0.7649], ["O", 0.646, 0.7045, 0.7011], ["O", 0.0626, 0.5718, 0.6049], ["O", 0.2733, 0.4208, 0.318], ["O", 0.7831, 0.1114, 0.4208], ["O", 0.6312, 0.9715, 0.6441], ["Zn", 0.8395, 0.56, 0.5168], ["O", 0.5734, 0.1302, 0.3558], ["Zn", 0.939, 0.7824, 0.2538], ["O", 0.1457, 0.329, 0.6703], ["H", 0.9036, 0.335, 0.1951], ["H", 0.4936, 0.6188, 0.2478], ["H", 0.5066, 0.4378, 0.2084], ["H", 0.124, 0.2875, 0.2057], ["H", 0.221, 0.4481, 0.8991], ["H", 0.8847, 0.5305, 0.9095], ["H", 0.7117, 0.8053, 0.9385], ["H", 0.3199, 0.0751, 0.847]]}, "structure_after_r2scan": {"lattice_angstrom": [[11.46, 0.0, 0.0], [-5.73, 9.924, 0.0], [0.0, 0.0, 27.163]], "sites_fractional": [["Mo", 0.2215, 0.6487, 0.059], ["Se", 0.8879, 0.3155, 0.9962], ["Se", 0.8887, 0.3149, 0.1164], ["Mo", 0.3886, 0.9821, 0.0587], ["Se", 0.0565, 0.6507, 0.9973], ["Se", 0.0547, 0.6464, 0.1205], ["Mo", 0.221, 0.1484, 0.0588], ["Se", 0.89, 0.8145, 0.9987], ["Se", 0.887, 0.8151, 0.1209], ["Mo", 0.3872, 0.4808, 0.0594], ["Se", 0.0539, 0.1464, 0.997], ["Se", 0.0536, 0.1484, 0.1196], ["Mo", 0.5549, 0.8161, 0.0588], ["Se", 0.2227, 0.4828, 0.9977], ["Se", 0.2201, 0.4807, 0.1202], ["Mo", 0.5546, 0.3153, 0.0583], ["Se", 0.2203, 0.9805, 0.9981], ["Se", 0.2222, 0.9825, 0.1201], ["Mo", 0.7214, 0.6483, 0.0593], ["Se", 0.3871, 0.315, 0.9974], ["Se", 0.3881, 0.314, 0.1201], ["Mo", 0.8864, 0.9811, 0.0588], ["Se", 0.5532, 0.6468, 0.9988], ["Se", 0.5544, 0.6491, 0.1205], ["Mo", 0.7195, 0.1469, 0.0576], ["Se", 0.3881, 0.8155, 0.9974], ["Se", 0.3883, 0.8155, 0.1203], ["Mo", 0.8887, 0.4839, 0.0578], ["Se", 0.5533, 0.1482, 0.9966], ["Se", 0.5555, 0.1494, 0.1198], ["Mo", 0.0549, 0.8139, 0.0602], ["Se", 0.7208, 0.483, 0.997], ["Se", 0.7218, 0.4811, 0.1199], ["Mo", 0.0559, 0.3149, 0.0576], ["Se", 0.7209, 0.9813, 0.9968], ["Se", 0.7202, 0.9826, 0.1199], ["O", 0.3189, 0.837, 0.8095], ["Zn", 0.4834, 0.7195, 0.578], ["O", 0.3851, 0.3606, 0.4777], ["O", 0.766, 0.6479, 0.3829], ["O", 0.9668, 0.5797, 0.464], ["O", 0.2644, 0.1455, 0.6978], ["Zn", 0.7058, 0.9746, 0.4739], ["Zn", 0.2092, 0.2044, 0.4905], ["O", 0.4857, 0.9003, 0.4446], ["O", 0.5776, 0.2143, 0.6556], ["O", 0.3572, 0.1138, 0.8149], ["Zn", 0.0043, 0.2287, 0.5556], ["O", 0.8237, 0.812, 0.6231], ["Zn", 0.5088, 0.4531, 0.5353], ["O", 0.524, 0.0442, 0.2552], ["La", 0.1177, 0.6319, 0.827], ["Zn", 0.9848, 0.3338, 0.2759], ["La", 0.8646, 0.9043, 0.5468], ["O", 0.2948, 0.1742, 0.2933], ["O", 0.9551, 0.0071, 0.3593], ["O", 0.7124, 0.3095, 0.8193], ["La", 0.9226, 0.3294, 0.4573], ["Zn", 0.0874, 0.653, 0.257], ["Zn", 0.6454, 0.3758, 0.617], ["O", 0.1491, 0.5094, 0.4131], ["Zn", 0.5642, 0.8209, 0.6827], ["O", 0.1892, 0.2535, 0.7915], ["O", 0.4306, 0.0351, 0.7232], ["O", 0.8494, 0.2362, 0.6214], ["Zn", 0.7137, 0.2812, 0.3406], ["La", 0.1968, 0.7225, 0.437], ["O", 0.9482, 0.7477, 0.547], ["Zn", 0.445, 0.5453, 0.8564], ["Zn", 0.3975, 0.1679, 0.3582], ["O", 0.2016, 0.2963, 0.551], ["Zn", 0.1199, 0.0327, 0.3265], ["O", 0.7683, 0.178, 0.745], ["Zn", 0.6858, 0.9024, 0.8611], ["O", 0.7339, 0.5335, 0.6594], ["O", 0.7594, 0.7462, 0.2873], ["Zn", 0.1607, 0.3946, 0.808], ["O", 0.8308, 0.2025, 0.3106], ["O", 0.4723, 0.7009, 0.2566], ["O", 0.7436, 0.6109, 0.7862], ["Zn", 0.7111, 0.1655, 0.6759], ["Zn", 0.8344, 0.8194, 0.3545], ["O", 0.9868, 0.3714, 0.8289], ["O", 0.8007, 0.8764, 0.4531], ["Zn", 0.8829, 0.5841, 0.402], ["Zn", 0.9158, 0.66, 0.7504], ["Zn", 0.6568, 0.7622, 0.7723], ["Zn", 0.047, 0.5102, 0.3554], ["O", 0.0507, 0.421, 0.5323], ["O", 0.0439, 0.7854, 0.8087], ["Zn", 0.2847, 0.3301, 0.2738], ["O", 0.9462, 0.0696, 0.71], ["O", 0.2018, 0.7904, 0.6851], ["Zn", 0.4639, 0.2177, 0.7075], ["O", 0.8153, 0.9156, 0.8069], ["Zn", 0.3673, 0.2908, 0.8026], ["Zn", 0.9814, 0.0321, 0.436], ["Zn", 0.5781, 0.2268, 0.5351], ["O", 0.0902, 0.0144, 0.494], ["Zn", 0.5054, 0.9597, 0.3202], ["O", 0.5706, 0.8774, 0.7524], ["O", 0.6146, 0.2482, 0.4651], ["O", 0.4897, 0.4124, 0.8547], ["Zn", 0.5135, 0.7972, 0.3925], ["Zn", 0.1376, 0.8998, 0.5323], ["O", 0.7768, 0.9997, 0.231], ["O", 0.3556, 0.7805, 0.3469], ["O", 0.3996, 0.731, 0.6406], ["O", 0.2628, 0.5119, 0.8712], ["Zn", 0.2186, 0.8395, 0.3335], ["Zn", 0.4438, 0.883, 0.516], ["La", 0.1921, 0.5721, 0.6854], ["O", 0.9855, 0.5402, 0.7471], ["O", 0.5206, 0.0443, 0.5573], ["O", 0.0598, 0.6887, 0.3617], ["O", 0.5126, 0.633, 0.4022], ["O", 0.2346, 0.9924, 0.3672], ["O", 0.9732, 0.8158, 0.711], ["O", 0.658, 0.3836, 0.2967], ["Zn", 0.4086, 0.741, 0.7876], ["O", 0.7627, 0.4049, 0.5574], ["O", 0.0527, 0.9635, 0.256], ["O", 0.4687, 0.3479, 0.3814], ["O", 0.9255, 0.6283, 0.2285], ["La", 0.2465, 0.1807, 0.6134], ["O", 0.8376, 0.3241, 0.228], ["Zn", 0.5517, 0.3686, 0.4463], ["Zn", 0.97, 0.1876, 0.6533], ["O", 0.5173, 0.5729, 0.586], ["Zn", 0.6355, 0.4203, 0.8152], ["O", 0.3327, 0.6488, 0.5258], ["La", 0.5404, 0.0561, 0.7954], ["Zn", 0.9161, 0.4047, 0.5868], ["O", 0.2513, 0.5685, 0.7707], ["O", 0.8625, 0.4079, 0.3796], ["Zn", 0.6418, 0.5325, 0.7197], ["Zn", 0.8101, 0.0668, 0.359], ["O", 0.2363, 0.8085, 0.5167], ["La", 0.8658, 0.7591, 0.85], ["O", 0.0045, 0.0893, 0.5995], ["La", 0.575, 0.5249, 0.3246], ["O", 0.6221, 0.87, 0.5385], ["Zn", 0.8612, 0.8866, 0.6878], ["O", 0.6418, 0.9046, 0.3371], ["O", 0.664, 0.5407, 0.4856], ["Zn", 0.6627, 0.6418, 0.6298], ["O", 0.6851, 0.0643, 0.865], ["O", 0.0916, 0.2541, 0.2439], ["La", 0.297, 0.421, 0.4096], ["Zn", 0.8239, 0.0504, 0.7617], ["O", 0.2, 0.9593, 0.6008], ["Zn", 0.5792, 0.095, 0.4267], ["O", 0.1165, 0.5203, 0.2871], ["O", 0.9267, 0.6017, 0.885], ["Zn", 0.1599, 0.6325, 0.5517], ["Zn", 0.2595, 0.4693, 0.536], ["Zn", 0.6584, 0.8396, 0.2704], ["Zn", 0.7144, 0.1223, 0.2509], ["O", 0.5168, 0.3665, 0.7516], ["Zn", 0.7903, 0.4637, 0.2518], ["Zn", 0.6761, 0.6806, 0.4424], ["O", 0.747, 0.8231, 0.9123], ["O", 0.476, 0.2942, 0.5736], ["Zn", 0.8217, 0.237, 0.8528], ["O", 0.2207, 0.8346, 0.2611], ["O", 0.4498, 0.4535, 0.2375], ["La", 0.0021, 0.7408, 0.6332], ["La", 0.2021, 0.9352, 0.7476], ["Zn", 0.6975, 0.0585, 0.5777], ["La", 0.4031, 0.9541, 0.6386], ["O", 0.8348, 0.1238, 0.5214], ["Zn", 0.3237, 0.6255, 0.3056], ["O", 0.0855, 0.2289, 0.4406], ["La", 0.3335, 0.0449, 0.238], ["Zn", 0.1525, 0.2196, 0.7229], ["O", 0.542, 0.7227, 0.8334], ["Zn", 0.9519, 0.0476, 0.2444], ["Zn", 0.8612, 0.3633, 0.7689], ["O", 0.651, 0.7126, 0.7034], ["O", 0.0639, 0.5753, 0.6129], ["O", 0.3252, 0.462, 0.3238], ["O", 0.7641, 0.1127, 0.421], ["O", 0.6365, 0.9858, 0.6455], ["Zn", 0.8381, 0.5711, 0.5152], ["O", 0.5419, 0.1217, 0.3581], ["Zn", 0.9173, 0.7783, 0.2529], ["O", 0.1456, 0.3409, 0.6741], ["H", 0.8642, 0.3383, 0.1937], ["H", 0.4673, 0.6245, 0.2388], ["H", 0.4806, 0.4191, 0.2114], ["H", 0.1055, 0.2814, 0.2097], ["H", 0.2232, 0.4545, 0.8995], ["H", 0.8659, 0.5083, 0.8926], ["H", 0.6648, 0.7496, 0.9253], ["H", 0.3218, 0.0844, 0.8475]]}, "definitions": "The barrier for holes is the channel's valence edge less the insulator's, and that for electrons is the insulator's conduction edge less the channel's. By our own rule, the glass's valence edge passes over one filled level for every 20 anions, which in oxides usually puts it 0.2 to 0.7 eV under the highest, and with nitrogen can put it further. Its conduction edge passes over up to as many empty levels that are spread over fewer than ten atoms.", "run_times": ["r²SCAN and HSE06 on the channel in our DFT code, 2 runs (3 to 12 atoms): 10 to 58 s each on 16 vCPUs (AMD EPYC).", "melt, quench and vibrations of the glass with PET-MAD, 6 runs (126 atoms): 1,980 to 3,028 s each on 4 vCPUs (AMD EPYC).", "r²SCAN relaxation of the glass in our DFT code, 6 runs (126 atoms): 146 to 790 s each on 16 vCPUs (AMD EPYC).", "levels of the glass in our DFT code, once with HSE06 and twice with dielectric-dependent PBE0, 6 runs (126 atoms): 514 to 876 s each on 16 vCPUs (AMD EPYC).", "melt and quench of the film with PET-MAD, 16 runs (159 atoms): 1,170 to 3,720 s each on 4 vCPUs (AMD EPYC, Intel Xeon).", "relaxation of the sheet on the film with PET-MAD and D3, 16 runs (195 atoms): 300 to 738 s each on 4 vCPUs (AMD EPYC, Intel Xeon).", "r²SCAN+rVV10 relaxation of the stack in our DFT code, 16 runs (195 atoms): 84 to 333 s each on 16 vCPUs (AMD EPYC, Intel Xeon)."]}